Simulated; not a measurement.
{"formula": "V5W2Cr", "space_group": "I4/mmm", "property": "plasma frequency and Fermi velocity", "method": {"name": "r²SCAN", "program": "The DFT code and BoltzTraP2 26.3.1", "known_error": "In our tests on 28 metals, its plasma frequencies missed the measured ones by 13% in the median and were mostly too high, most of all in the magnets Fe and FeSn, at 1.7 and 2.6 times the measured."}, "notes": ["BoltzTraP2 interpolated the bands from 612 irreducible k-points. The sums over the Fermi surface are at 300 K, without spin–orbit coupling. The plasma frequency is Drude's, unscreened. All electrons are taken to have one mean free path λ, which isn't calculated. Correlations that make electrons heavier are left out.", "These are the figures of the magnetic order that is given, and can change much with that order.", "The remaining notes are on the crystal's structure and ground state.", "r²SCAN puts the magnetic metals Cr, Fe and Co too low in energy beside many of their compounds, so one that has been made can seem unstable, most of all where that element is among its competing phases.", "r²SCAN can give a metal moments that are too large, or that the real one lacks, and can choose the wrong order."], "caution": "The crystal's structure or ground state is in some doubt; see the notes after the results.", "values": {"plasma_frequency_eV": 6.11, "rms_fermi_velocity_1e5_m_per_s": 4.31, "resistivity_times_mean_free_path_1e-16_ohm_m2": 6.15, "lowest_plasma_frequency_eV": 6.08, "highest_plasma_frequency_eV": 6.13, "resistivity_times_mean_free_path_along_best_axis_1e-16_ohm_m2": 6.14, "resistivity_times_mean_free_path_along_worst_axis_1e-16_ohm_m2": 6.18}, "structure": {"cell": {"a": 6.03, "c": 6.046}, "sites": [["V", "2a", 0, 0, 0], ["V", "8f", 0.25, 0.25, 0.25], ["W", "4c", 0, 0.5, 0], ["Cr", "2b", 0, 0, 0.5]], "relaxed_in": "r²SCAN", "starting_structure": "a calculated one from the Alexandria database"}, "ground_state": {"method": "r²SCAN", "program": "dft", "energy_above_hull_meV_per_atom": 44, "magnetic_order": "antiferromagnetic", "kind_of_order_is_decided_in_this_method": false}, "notes_on_the_results": {"notes": ["The plasma frequency is 6.13 eV in the ab plane and 6.08 along c, with a root mean square of 6.11. On their own k-mesh, these sums have 1.06 states per eV and atom at the Fermi level.", "The resistivity times λ is 6.14 × 10⁻¹⁶ Ω m² in the ab plane and 6.18 along c, with a harmonic mean of 6.15.", "The remaining notes are on the crystal's structure and ground state.", "The magnetic order is undecided, since the lowest states are too close to rank with confidence."]}, "run_times": {"this_property": ["r²SCAN single point with band energies, 8 runs (16 atoms, 384 k-points, spin-polarised): from 31 s (bands at 45 k-points) to 2.4 min (bands at 320 k-points) on 16 vCPUs, summing to 9.4 min.", "BoltzTraP2, band interpolation and Boltzmann transport, 4 runs (16 atoms, 32 bands): from 7 s (45 irreducible k-points) to 12 s (612 irreducible k-points) on 4 vCPUs (AMD EPYC), summing to 34 s.", "Together these used 2.5 vCPU-hours."]}}